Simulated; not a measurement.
{"formula": "C6H6AgClN4O4", "space_group": "P-1", "property": "effective masses", "method": {"name": "r²SCAN+rVV10 without spin–orbit coupling or phonons, as the bare bands' conductivity masses, averaged over each edge's carriers at 300 K", "program": "The DFT code and BoltzTraP2 26.3.1", "known_error": "We have no test on bands as narrow as its holes', whose masses depend strongly on the functional, and whose real carriers often hop as small polarons, while in our tests the electrons' masses of 12 semiconductors were 8% off HSE06's."}, "notes": ["A carrier's mass is the harmonic mean over directions.", "The distance to the next band is the least at one k-point, among the states within 0.1 eV of the edge.", "Coordinates of k are in the reciprocal axes of the conventional cell.", "The remaining notes are on the crystal's structure and ground state.", "r²SCAN+rVV10 puts Cu's and Ag's filled d levels too high, so such a compound's gap is typically 0.6 to 1.1 eV too narrow, and can close."], "values": {"electron_mass_mₑ": 2.6, "electron_masses_by_direction_mₑ": {"along c": 0.97, "at 14° from the normal to the bc plane": 9.3, "at 16° from b": 33}, "electron_density_of_states_mass_mₑ": 4.6, "effective_density_of_conduction_states_at_300_K_per_cm3": 2.5e+20, "conduction_bottom_at": "zone-boundary point k = (0, 0, 0.5)", "distance_to_the_next_conduction_band_eV": 0.07, "hole_mass_mₑ": 3.6, "hole_masses_by_direction_mₑ": {"at 16° from c": 2.1, "at 18° from the normal to the bc plane": 3.0, "normal to the ac plane": 35}, "hole_density_of_states_mass_mₑ": 6.3, "effective_density_of_valence_states_at_300_K_per_cm3": 4e+20, "valence_top_at": "near k = (0.11, 0.52, 0.01)", "distance_to_the_next_valence_band_eV": 0.01}, "structure": {"cell": {"a": 6.6, "b": 7.621, "c": 9.976, "alpha": 82.27, "beta": 74.84, "gamma": 78.73}, "sites": [["Ag", "2i", 0.2459, 0.045, 0.252], ["C", "2i", 0.2373, 0.1036, 0.5588], ["C", "2i", 0.2399, 0.9888, 0.948], ["C", "2i", 0.26, 0.8299, 0.6662], ["C", "2i", 0.2491, 1.0081, 0.688], ["C", "2i", 0.2602, 0.0774, 0.8133], ["C", "2i", 0.2971, 0.2468, 0.8269], ["O", "2i", 0.0801, 0.4186, 0.3008], ["O", "2i", 0.1873, 0.7018, 0.2226], ["O", "2i", 0.344, 0.5069, 0.3875], ["O", "2i", 0.424, 0.4347, 0.1541], ["N", "2i", 0.2426, 0.9917, 0.4657], ["N", "2i", 0.2564, 0.8262, 0.5329], ["N", "2i", 0.261, 0.0963, 0.0365], ["N", "2i", 0.2952, 0.2527, 0.9611], ["H", "2i", 0.2107, 0.8542, 0.9852], ["H", "2i", 0.2257, 0.2461, 0.529], ["H", "2i", 0.2659, 0.7166, 0.4818], ["H", "2i", 0.2755, 0.7084, 0.7343], ["H", "2i", 0.3338, 0.3492, 1.0066], ["H", "2i", 0.3244, 0.3601, 0.7513], ["Cl", "2i", 0.2565, 0.5162, 0.2663]], "relaxed_in": "r²SCAN+rVV10", "starting_structure": "a measured one from the Crystallography Open Database"}, "ground_state": {"method": "r²SCAN+rVV10", "program": "dft", "energy_above_hull_meV_per_atom": 611, "magnetic_order": "none"}, "notes_on_the_results": {"notes": ["The remaining notes are on the crystal's structure and ground state.", "Its volume ends 7% smaller than in the measured structure from which it began. The calculation leaves out thermal and zero-point expansion."]}, "run_times": {"this_property": ["r²SCAN+rVV10 single point with band energies, 6 runs (44 atoms, 18 k-points): from 7 s (bands at 1 k-point) to 45 s (bands at 262 k-points) on 16 vCPUs (AMD EPYC), summing to 3.2 min.", "BoltzTraP2, band interpolation and Boltzmann transport (44 atoms, 7 bands, 582 irreducible k-points): 5 s on 4 vCPUs (AMD EPYC).", "Together these used 51 vCPU-minutes."]}}